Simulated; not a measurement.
{"formula": "BaZn2Ga3", "space_group": "P6/mmm", "property": "electric field gradients and quadrupole couplings", "method": {"name": "r²SCAN", "program": "dft", "known_error": "In our tests on 74 crystals, 83 quadrupole couplings of various elements lay typically 10% from the measured ones, and within 25% four times in five, though small ones can be far off."}, "notes": ["The gradients are for atoms at rest. Vzz is the tensor's principal value of largest size. A coupling is the size of eQVzz/h, for the isotope's tabulated quadrupole moment Q (Stone, IAEA, INDC(NDS)-0833, 2021)."], "caution": "Some of these results are doubtful; see the notes after them.", "structure": {"cell": {"a": 5.859, "c": 4.164}, "sites": [["Ba", "1a", 0, 0, 0], ["Zn", "2c", "1/3", "2/3", 0], ["Ga", "3g", 0.5, 0, 0.5]], "relaxed_in": "r²SCAN", "starting_structure": "a calculated one from the Alexandria database"}, "values": {"sites": {"Ba": {"Vzz_1e21_V_per_m2": 5.65, "asymmetry": 0.0, "isotope": "137Ba", "quadrupole_coupling_size_MHz": 32.2, "highest_NQR_line_MHz": 16.1}, "Zn": {"Vzz_1e21_V_per_m2": -3.71, "asymmetry": 0.0, "isotope": "67Zn", "quadrupole_coupling_size_MHz": 10.9, "highest_NQR_line_MHz": 3.28}, "Ga": {"Vzz_1e21_V_per_m2": 2.66, "asymmetry": 0.91, "Vzz_axis": "at right angles to c", "isotope": "69Ga", "quadrupole_coupling_size_MHz": 11.0, "highest_NQR_line_MHz": 6.21}}}, "ground_state": {"method": "r²SCAN", "program": "dft", "energy_above_hull_meV_per_atom": 124, "magnetic_order": "none"}, "notes_on_the_results": {"notes": ["By Löwdin's projections, Ga's p orbital along the axis of Vzz holds 0.72 electrons, and the two across it 0.87 each on average. These counts move charge from anions to cations, so they compare only between sites with like neighbours, and to about 0.03 electron. In our tests an imbalance of under 0.2 electron followed the gradient poorly.", "At Ba and Zn, a coarser mesh of k-points may change the gradient by up to a quarter, or by 0.04 × 10²¹ V/m² where it is small.", "Where the asymmetry is near 1, Vzz's sign and axis say little."]}, "run_times": {"this_property": ["r²SCAN single point with electric field gradients (6 atoms, 3,920 k-points): 15 s on 16 vCPUs (Intel Xeon).", "r²SCAN single point with electric field gradients (6 atoms, 1,815 k-points): 25 s on 4 vCPUs (Intel Xeon).", "r²SCAN single point (6 atoms, 972 k-points): 19 s on 4 vCPUs (Intel Xeon).", "Together these used 6.9 vCPU-minutes."]}}